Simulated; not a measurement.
{"material": "amorphous Ta₀.₆Si₀.₄O₂.₃ on monolayer MoTe₂", "family": "amorphous insulators on monolayer channels", "design": {"channel": "MoTe2", "host": "Ta", "guest": "Si", "share": 0.4, "nitrogen": 0}, "what": "one periodic stack of amorphous Ta₀.₆Si₀.₄O₂.₃ and monolayer MoTe₂, with two interfaces", "formula": "Mo12Ta26H8O103Si17Te24", "method": "A stack is periodic, with one perfect trigonal prismatic sheet of 12 formula units between the two faces of a film of the insulator. The film was melted and quenched alone by the learned potential PET-MAD, with every mass set to 25 u, and four hydrogens on each face, which extra anions balance (two H₂O in an oxide). Restraints kept it within 21 Å, the anions apart, and each hydrogen on an anion near its face. That potential, with D3's dispersion, laid the sheet on the film and set the stack's height. Then r²SCAN+rVV10 relaxed its atoms for up to about eight steps at Γ, and r²SCAN at one other k-point lined up the sheet and the film's middle by the potentials at their atoms. The insulator's edges are medians over 6 cells of the glass alone, which PET-MAD quenched and r²SCAN relaxed. They are from PBE0 with 1/ε∞ of exact exchange, in one snapshot of PET-MAD's zero-point and 300 K vibrations. The sheet is cut from the 2H crystal, as r²SCAN+rVV10 relaxes that. Its edges are the free sheet's in HSE06, each moved as spin–orbit coupling moves r²SCAN's. The code is our DFT code, but for the crystal, the spin–orbit shifts and the glass's ε∞, which are VASP's.", "check_against_measurements": {"summary": "This method failed its check, against 20 barriers for holes by photoemission on MoS₂ and WS₂ of one or more layers. A change of insulator was 1.31 eV off (root mean square), where 0.5 was allowed and predicting no change gives 1.28. The values were 1.0 eV off, and the worst, one each of TiO₂ and ZnO, 2.5 eV. Three changes of channel on silica were 0.95 eV off, against 0.57. Six conduction edges by internal photoemission were from 0.4 eV too low to 1.4 eV too high. These figures are from before hydrogen was tethered to the anions in the melt. The channel's gap, which the barrier for electrons subtracts, is unchecked, as are the density, the permittivity and the bonds.", "properties": {}}, "caveats": ["The barriers rest on the dipoles of the film's faces, which the potential and the assumed amount of hydrogen set, and the standard errors leave that out. The potential feels no long-range field, and nothing keeps a film unpolarised. So a stack's barriers are for the film's middle, between faces whose own can differ by 2 eV. An insulator that is grown on a sheet may meet it quite differently, and its screening of the sheet's gap isn't included.", "A stack has a gap if r²SCAN gives it over 0.3 eV at its one k-point. The others are averaged in, and the mean is unsound if they are the majority.", "By our own rule, a cell is partly crystallised if its cations' strongest Bragg peak is over half a perfect crystal's. Glassy ones have 0.15 to 0.4 of it, and some lie between.", "The hybrid's gaps of these glasses can miss those of real films by about 2 eV either way. Silica's is 9.9 eV against a measured 8.9 (Afanas'ev and Stesmans, 2000).", "The quick quench leaves defects in some films, such as molecules of water, or silicon with under four anions."], "this_stack": {"electron_barrier_ev": 1.262, "hole_barrier_ev": 3.743, "r2scan_gap_at_one_k_point_ev": 1.513}, "mean_of_all_stacks": {"electron_barrier_ev": 0.659, "hole_barrier_ev": 4.347, "percent_with_a_gap": 93.75}, "partly_crystallised": false, "strongest_bragg_peak_of_the_cations": 0.257, "closest_pair_across_without_hydrogen": {"atoms": "Te–O", "angstrom": 3.19}, "hydrogens_on_no_anion": 0, "oxygens_with_two_or_more_hydrogens": 0, "silicons_with_under_four_anions": 0, "quench_ps": 13.8, "structure_from_learned_potential": {"lattice_angstrom": [[12.271, 0.0, 0.0], [-6.135, 10.627, 0.0], [0.0, 0.0, 28.162]], "sites_fractional": [["Mo", 0.1877, 0.6728, 0.0647], ["Te", 0.8535, 0.3377, 0.0023], ["Te", 0.8541, 0.3404, 0.1292], ["Mo", 0.3535, 0.0068, 0.0652], ["Te", 0.021, 0.6737, 0.0011], ["Te", 0.0212, 0.6723, 0.1283], ["Mo", 0.1879, 0.1744, 0.0652], ["Te", 0.8548, 0.8409, 0.0012], ["Te", 0.8526, 0.8388, 0.1287], ["Mo", 0.3553, 0.5081, 0.0635], ["Te", 0.0212, 0.1734, 0.0014], ["Te", 0.0215, 0.1737, 0.1294], ["Mo", 0.5209, 0.8402, 0.0646], ["Te", 0.1864, 0.5058, 0.0005], ["Te", 0.1899, 0.5071, 0.1286], ["Mo", 0.5232, 0.34, 0.0631], ["Te", 0.1859, 0.0074, 0.0022], ["Te", 0.187, 0.0068, 0.1294], ["Mo", 0.6871, 0.6732, 0.0641], ["Te", 0.354, 0.3394, 0.0002], ["Te", 0.36, 0.3433, 0.1261], ["Mo", 0.855, 0.0073, 0.0653], ["Te", 0.5215, 0.6748, 0.9997], ["Te", 0.5206, 0.6731, 0.128], ["Mo", 0.6868, 0.1726, 0.0657], ["Te", 0.3542, 0.8401, 0.001], ["Te", 0.3537, 0.8397, 0.1286], ["Mo", 0.8542, 0.5065, 0.0648], ["Te", 0.5208, 0.1707, 0.0005], ["Te", 0.52, 0.1741, 0.1286], ["Mo", 0.0201, 0.8397, 0.0654], ["Te", 0.6893, 0.5074, 0.9999], ["Te", 0.6869, 0.5062, 0.1279], ["Mo", 0.0217, 0.3401, 0.0656], ["Te", 0.6888, 0.0075, 0.0016], ["Te", 0.687, 0.0059, 0.1289], ["Ta", 0.0583, 0.5917, 0.6215], ["O", 0.3228, 0.4966, 0.2735], ["Ta", 0.8552, 0.605, 0.3587], ["O", 0.4621, 0.1277, 0.3991], ["O", 0.3347, 0.8909, 0.6652], ["Ta", 0.6916, 0.3013, 0.7483], ["O", 0.3154, 0.5766, 0.7991], ["O", 0.1946, 0.1582, 0.4406], ["O", 0.4475, 0.5283, 0.3618], ["O", 0.0703, 0.8879, 0.8284], ["O", 0.4332, 0.0001, 0.8445], ["Ta", 0.2231, 0.0895, 0.3116], ["O", 0.8851, 0.4699, 0.3506], ["Si", 0.9622, 0.2683, 0.6234], ["O", 0.7767, 0.1412, 0.4972], ["O", 0.6911, 0.1457, 0.8622], ["O", 0.0218, 0.2603, 0.4794], ["Ta", 0.3469, 0.7435, 0.6726], ["O", 0.0044, 0.4165, 0.6221], ["O", 0.9663, 0.7675, 0.2282], ["Si", 0.5898, 0.8601, 0.6005], ["O", 0.6998, 0.5771, 0.3792], ["O", 0.4044, 0.7409, 0.2478], ["O", 0.5519, 0.8852, 0.9019], ["O", 0.7461, 0.4841, 0.7303], ["Ta", 0.4473, 0.3834, 0.632], ["O", 0.6949, 0.9239, 0.7164], ["Ta", 0.2279, 0.8415, 0.5265], ["O", 0.6764, 0.2705, 0.6834], ["O", 0.6432, 0.3443, 0.4295], ["Ta", 0.7173, 0.8437, 0.3258], ["O", 0.3568, 0.8059, 0.5133], ["Si", 0.9121, 0.2502, 0.5152], ["O", 0.7602, 0.8166, 0.3857], ["O", 0.1588, 0.3986, 0.388], ["O", 0.4224, 0.6021, 0.5258], ["O", 0.8945, 0.2623, 0.3354], ["O", 0.1869, 0.1594, 0.7406], ["O", 0.0622, 0.1034, 0.8317], ["Ta", 0.7948, 0.0514, 0.7598], ["O", 0.7121, 0.1499, 0.7538], ["O", 0.9423, 0.2219, 0.5675], ["Ta", 0.4286, 0.6603, 0.3011], ["O", 0.8867, 0.5393, 0.5969], ["O", 0.0552, 0.874, 0.7353], ["O", 0.7359, 0.5274, 0.2972], ["O", 0.2788, 0.961, 0.4712], ["O", 0.0731, 0.0601, 0.5663], ["O", 0.2745, 0.06, 0.7945], ["O", 0.9307, 0.0136, 0.753], ["Si", 0.756, 0.8159, 0.4453], ["O", 0.5802, 0.9365, 0.4605], ["O", 0.4244, 0.2299, 0.4759], ["O", 0.4781, 0.4093, 0.5649], ["O", 0.9663, 0.2394, 0.8796], ["O", 0.313, 0.6392, 0.3481], ["O", 0.4008, 0.4902, 0.8659], ["O", 0.4718, 0.82, 0.8053], ["O", 0.2426, 0.7643, 0.82], ["O", 0.8876, 0.7406, 0.6701], ["Ta", 0.1675, 0.2054, 0.5918], ["O", 0.6119, 0.7339, 0.4604], ["Si", 0.9314, 0.7037, 0.4708], ["O", 0.8525, 0.5742, 0.5007], ["O", 0.4974, 0.1216, 0.6234], ["Ta", 0.8129, 0.439, 0.5423], ["Ta", 0.3997, 0.4472, 0.5144], ["O", 0.1392, 0.6915, 0.5696], ["O", 0.8072, 0.346, 0.2681], ["O", 0.2433, 0.2987, 0.2205], ["O", 0.2376, 0.3197, 0.5403], ["O", 0.5948, 0.6604, 0.2985], ["Ta", 0.3711, 0.234, 0.7491], ["O", 0.8241, 0.8368, 0.2777], ["Si", 0.0416, 0.2224, 0.8347], ["Ta", 0.325, 0.5352, 0.3988], ["Ta", 0.1254, 0.2622, 0.4312], ["O", 0.8373, 0.1946, 0.6554], ["Ta", 0.0791, 0.0157, 0.7744], ["O", 0.2888, 0.7236, 0.7374], ["O", 0.6597, 0.8062, 0.6358], ["O", 0.9319, 0.2133, 0.7957], ["O", 0.47, 0.4078, 0.2702], ["Si", 0.5657, 0.3534, 0.4748], ["Si", 0.815, 0.3315, 0.325], ["O", 0.3507, 0.1053, 0.7024], ["O", 0.2243, 0.9274, 0.8989], ["O", 0.4776, 0.7197, 0.7008], ["O", 0.0735, 0.2406, 0.6383], ["Ta", 0.6714, 0.1684, 0.6296], ["O", 0.8514, 0.7752, 0.4667], ["O", 0.7649, 0.1079, 0.4052], ["O", 0.9975, 0.1554, 0.3872], ["Ta", 0.7375, 0.6007, 0.6903], ["O", 0.342, 0.0924, 0.2774], ["O", 0.4436, 0.7864, 0.6152], ["O", 0.9544, 0.7518, 0.3225], ["O", 0.6766, 0.2505, 0.3488], ["Ta", 0.3216, 0.0291, 0.6423], ["O", 0.8079, 0.9617, 0.4597], ["Ta", 0.5831, 0.4954, 0.3225], ["Si", 0.3297, 0.7147, 0.7903], ["O", 0.7224, 0.9731, 0.8154], ["O", 0.5343, 0.2511, 0.7732], ["Si", 0.6256, 0.7857, 0.6921], ["Si", 0.3216, 0.3646, 0.2691], ["O", 0.3485, 0.4453, 0.6365], ["Si", 0.7286, 0.0355, 0.4559], ["O", 0.8873, 0.4118, 0.8892], ["Ta", 0.2612, 0.9252, 0.8334], ["O", 0.0604, 0.6945, 0.6728], ["O", 0.5588, 0.8319, 0.3247], ["O", 0.1348, 0.9305, 0.6486], ["O", 0.2271, 0.0325, 0.373], ["O", 0.8213, 0.366, 0.7968], ["O", 0.0642, 0.7828, 0.4973], ["Si", 0.9536, 0.8327, 0.2766], ["O", 0.6024, 0.8389, 0.5454], ["Si", 0.5765, 0.2619, 0.3818], ["O", 0.5175, 0.3357, 0.3535], ["O", 0.6446, 0.3583, 0.5214], ["Ta", 0.4907, 0.773, 0.4915], ["O", 0.8128, 0.021, 0.3268], ["O", 0.281, 0.9602, 0.5729], ["O", 0.6323, 0.5155, 0.6415], ["O", 0.1692, 0.3527, 0.828], ["O", 0.2103, 0.6037, 0.6481], ["Si", 0.3169, 0.4495, 0.8172], ["Si", 0.8681, 0.1379, 0.3639], ["O", 0.2495, 0.2577, 0.3105], ["O", 0.5371, 0.4685, 0.4741], ["Si", 0.0406, 0.8166, 0.6819], ["O", 0.7447, 0.2813, 0.5821], ["Ta", 0.8461, 0.2769, 0.8471], ["O", 0.3652, 0.3697, 0.7857], ["O", 0.3111, 0.199, 0.6204], ["O", 0.6429, 0.008, 0.6109], ["O", 0.9165, 0.3855, 0.5129], ["O", 0.669, 0.6922, 0.7173], ["Ta", 0.3143, 0.095, 0.434], ["O", 0.0712, 0.9741, 0.2797], ["O", 0.3703, 0.6643, 0.4419], ["O", 0.4539, 0.3458, 0.7002], ["Ta", 0.569, 0.9587, 0.8475], ["O", 0.9448, 0.6657, 0.4163], ["O", 0.2984, 0.4099, 0.4521], ["H", 0.7705, 0.3977, 0.2608], ["H", 0.9096, 0.6781, 0.2273], ["H", 0.4377, 0.8305, 0.249], ["H", 0.2229, 0.2134, 0.2149], ["H", 0.9408, 0.428, 0.9165], ["H", 0.0421, 0.9017, 0.8587], ["H", 0.2903, 0.9426, 0.9212], ["H", 0.4258, 0.5732, 0.8773]]}, "structure_after_r2scan": {"lattice_angstrom": [[12.271, 0.0, 0.0], [-6.135, 10.627, 0.0], [0.0, 0.0, 28.162]], "sites_fractional": [["Mo", 0.2393, 0.726, 0.0635], ["Te", 0.9195, 0.4067, 0.0078], ["Te", 0.9194, 0.4056, 0.1227], ["Mo", 0.4197, 0.0888, 0.0642], ["Te", 0.0852, 0.7394, 0.9978], ["Te", 0.0889, 0.7408, 0.1302], ["Mo", 0.2387, 0.2275, 0.0641], ["Te", 0.9198, 0.9067, 0.0045], ["Te", 0.919, 0.9081, 0.122], ["Mo", 0.4207, 0.5893, 0.063], ["Te", 0.0879, 0.2409, 0.9967], ["Te", 0.0841, 0.2396, 0.1298], ["Mo", 0.6012, 0.9066, 0.0626], ["Te", 0.2536, 0.5741, 0.9967], ["Te", 0.2537, 0.5731, 0.1298], ["Mo", 0.6023, 0.4069, 0.0635], ["Te", 0.2528, 0.0757, 0.9983], ["Te", 0.2522, 0.0733, 0.13], ["Mo", 0.7389, 0.7259, 0.0635], ["Te", 0.4206, 0.4071, 0.0049], ["Te", 0.4225, 0.4097, 0.1213], ["Mo", 0.9194, 0.0885, 0.0626], ["Te", 0.5876, 0.7401, 0.9964], ["Te", 0.5865, 0.7408, 0.1297], ["Mo", 0.7361, 0.2233, 0.0638], ["Te", 0.4186, 0.9082, 0.0049], ["Te", 0.4212, 0.907, 0.122], ["Mo", 0.9201, 0.5891, 0.0645], ["Te", 0.5853, 0.2393, 0.997], ["Te", 0.5863, 0.2404, 0.1306], ["Mo", 0.0999, 0.9067, 0.0639], ["Te", 0.7541, 0.5738, 0.9973], ["Te", 0.7526, 0.5737, 0.1302], ["Mo", 0.1023, 0.407, 0.0635], ["Te", 0.7526, 0.0737, 0.9962], ["Te", 0.753, 0.0721, 0.1296], ["Ta", 0.041, 0.5763, 0.6226], ["O", 0.325, 0.4814, 0.2682], ["Ta", 0.8483, 0.5914, 0.3591], ["O", 0.4558, 0.108, 0.4024], ["O", 0.3181, 0.8768, 0.6666], ["Ta", 0.6731, 0.288, 0.7486], ["O", 0.3047, 0.5679, 0.8017], ["O", 0.1866, 0.1458, 0.4405], ["O", 0.4397, 0.4935, 0.3718], ["O", 0.0539, 0.8774, 0.8272], ["O", 0.4172, 0.9893, 0.8425], ["Ta", 0.21, 0.0801, 0.31], ["O", 0.8803, 0.4572, 0.351], ["Si", 0.9476, 0.2538, 0.6275], ["O", 0.7668, 0.1175, 0.5025], ["O", 0.6729, 0.1303, 0.8612], ["O", 0.0089, 0.2433, 0.481], ["Ta", 0.3267, 0.7264, 0.6732], ["O", 0.9819, 0.3998, 0.6273], ["O", 0.9524, 0.7566, 0.229], ["Si", 0.571, 0.8444, 0.6015], ["O", 0.6955, 0.5587, 0.3847], ["O", 0.3677, 0.716, 0.2408], ["O", 0.5328, 0.8692, 0.8985], ["O", 0.7264, 0.4713, 0.7312], ["Ta", 0.4291, 0.3667, 0.6328], ["O", 0.6742, 0.908, 0.7155], ["Ta", 0.2116, 0.8251, 0.527], ["O", 0.6663, 0.2633, 0.6829], ["O", 0.6328, 0.3265, 0.4336], ["Ta", 0.6996, 0.829, 0.3235], ["O", 0.3379, 0.7867, 0.5123], ["Si", 0.9019, 0.2332, 0.5179], ["O", 0.7283, 0.7919, 0.3849], ["O", 0.1519, 0.3799, 0.3873], ["O", 0.4051, 0.5862, 0.527], ["O", 0.8864, 0.2478, 0.338], ["O", 0.1687, 0.1464, 0.7392], ["O", 0.0434, 0.0929, 0.8299], ["Ta", 0.7758, 0.0395, 0.7579], ["O", 0.6871, 0.1329, 0.7523], ["O", 0.9402, 0.214, 0.5706], ["Ta", 0.4153, 0.65, 0.2922], ["O", 0.8695, 0.5223, 0.5968], ["O", 0.038, 0.8609, 0.7344], ["O", 0.7262, 0.5153, 0.3018], ["O", 0.2616, 0.9428, 0.4709], ["O", 0.0524, 0.0448, 0.5707], ["O", 0.2567, 0.0496, 0.7942], ["O", 0.9122, 1.0, 0.7512], ["Si", 0.7374, 0.7944, 0.4441], ["O", 0.5684, 0.9204, 0.4614], ["O", 0.4109, 0.2129, 0.4767], ["O", 0.4608, 0.3889, 0.5659], ["O", 0.9505, 0.2312, 0.8771], ["O", 0.3154, 0.6219, 0.3447], ["O", 0.3671, 0.4568, 0.8677], ["O", 0.4557, 0.8126, 0.8003], ["O", 0.2275, 0.7531, 0.8198], ["O", 0.8699, 0.7254, 0.6692], ["Ta", 0.1478, 0.1922, 0.5942], ["O", 0.5961, 0.7144, 0.4631], ["Si", 0.9179, 0.6862, 0.4702], ["O", 0.8388, 0.5547, 0.4993], ["O", 0.4821, 0.1092, 0.6248], ["Ta", 0.7982, 0.422, 0.5423], ["Ta", 0.383, 0.4308, 0.5159], ["O", 0.1218, 0.6754, 0.5704], ["O", 0.796, 0.3245, 0.27], ["O", 0.2706, 0.2796, 0.2163], ["O", 0.2212, 0.3023, 0.5415], ["O", 0.5722, 0.6384, 0.3049], ["Ta", 0.3513, 0.2188, 0.7503], ["O", 0.806, 0.8215, 0.2769], ["Si", 0.0204, 0.2109, 0.8311], ["Ta", 0.3172, 0.5175, 0.3982], ["Ta", 0.1148, 0.247, 0.4328], ["O", 0.82, 0.1741, 0.6577], ["Ta", 0.0597, 0.0034, 0.7737], ["O", 0.2637, 0.6996, 0.7372], ["O", 0.6386, 0.7871, 0.6361], ["O", 0.9088, 0.1978, 0.7934], ["O", 0.4728, 0.3938, 0.2747], ["Si", 0.5512, 0.337, 0.4772], ["Si", 0.8074, 0.3173, 0.3269], ["O", 0.3316, 0.0897, 0.7025], ["O", 0.209, 0.9162, 0.8981], ["O", 0.4571, 0.7026, 0.7011], ["O", 0.06, 0.2288, 0.6435], ["Ta", 0.6559, 0.154, 0.6308], ["O", 0.8341, 0.7536, 0.4641], ["O", 0.7581, 0.1004, 0.4097], ["O", 0.9863, 0.1379, 0.3893], ["Ta", 0.7193, 0.5864, 0.6904], ["O", 0.3252, 0.0829, 0.2738], ["O", 0.4244, 0.7723, 0.6159], ["O", 0.9389, 0.7427, 0.324], ["O", 0.6709, 0.237, 0.3523], ["Ta", 0.3047, 0.0142, 0.643], ["O", 0.7936, 0.9411, 0.4587], ["Ta", 0.5724, 0.4782, 0.3295], ["Si", 0.3126, 0.7019, 0.7902], ["O", 0.7057, 0.9584, 0.8131], ["O", 0.5155, 0.2366, 0.7737], ["Si", 0.6055, 0.7689, 0.6925], ["Si", 0.3264, 0.3495, 0.2665], ["O", 0.3294, 0.4279, 0.6362], ["Si", 0.7179, 0.0185, 0.4585], ["O", 0.8464, 0.3879, 0.8932], ["Ta", 0.2454, 0.9139, 0.8333], ["O", 0.0435, 0.6795, 0.6734], ["O", 0.5498, 0.8258, 0.3074], ["O", 0.1178, 0.9139, 0.6475], ["O", 0.2245, 0.0276, 0.3713], ["O", 0.8029, 0.3509, 0.7962], ["O", 0.0465, 0.7679, 0.4992], ["Si", 0.9383, 0.82, 0.2771], ["O", 0.5838, 0.8236, 0.5463], ["Si", 0.5689, 0.2438, 0.3856], ["O", 0.5064, 0.3145, 0.3577], ["O", 0.6279, 0.3426, 0.5248], ["Ta", 0.475, 0.7555, 0.4917], ["O", 0.7963, 0.0044, 0.3316], ["O", 0.2675, 0.9447, 0.573], ["O", 0.6131, 0.5005, 0.6418], ["O", 0.1451, 0.3411, 0.8203], ["O", 0.1936, 0.5861, 0.647], ["Si", 0.2957, 0.4339, 0.8169], ["Si", 0.8574, 0.1238, 0.3674], ["O", 0.2407, 0.2497, 0.3085], ["O", 0.5216, 0.4517, 0.4763], ["Si", 0.0223, 0.8019, 0.6815], ["O", 0.7317, 0.2632, 0.5826], ["Ta", 0.8259, 0.2667, 0.8491], ["O", 0.3478, 0.356, 0.7856], ["O", 0.2916, 0.1828, 0.6209], ["O", 0.6253, 0.9922, 0.6125], ["O", 0.9022, 0.3664, 0.5143], ["O", 0.6504, 0.6769, 0.7179], ["Ta", 0.3043, 0.0788, 0.4337], ["O", 0.0537, 0.9621, 0.2816], ["O", 0.3595, 0.6491, 0.4405], ["O", 0.4352, 0.3289, 0.7005], ["Ta", 0.5526, 0.9461, 0.8451], ["O", 0.9423, 0.6532, 0.4167], ["O", 0.2828, 0.3973, 0.4549], ["H", 0.757, 0.3718, 0.2596], ["H", 0.8817, 0.6768, 0.2199], ["H", 0.4035, 0.8046, 0.2343], ["H", 0.2877, 0.2127, 0.2088], ["H", 0.8819, 0.4052, 0.9254], ["H", 0.0187, 0.8805, 0.8575], ["H", 0.2708, 0.9239, 0.9213], ["H", 0.3788, 0.5279, 0.886]]}, "definitions": "The barrier for holes is the channel's valence edge less the insulator's, and that for electrons is the insulator's conduction edge less the channel's. By our own rule, the glass's valence edge passes over one filled level for every 20 anions, which in oxides usually puts it 0.2 to 0.7 eV under the highest, and with nitrogen can put it further. Its conduction edge passes over up to as many empty levels that are spread over fewer than ten atoms.", "run_times": ["r²SCAN and HSE06 on the channel in our DFT code, 2 runs (3 to 12 atoms): 17 to 235 s each on 16 vCPUs (AMD EPYC, Intel Xeon).", "melt, quench and vibrations of the glass with PET-MAD, 6 runs (99 atoms): 1,942 to 2,043 s each on 4 vCPUs (AMD EPYC).", "r²SCAN relaxation of the glass in our DFT code, 6 runs (99 atoms): 217 to 488 s each on 16 vCPUs (AMD EPYC, Intel Xeon).", "levels of the glass in our DFT code, once with HSE06 and twice with dielectric-dependent PBE0, 6 runs (99 atoms): 219 to 528 s each on 16 vCPUs (AMD EPYC, Intel Xeon).", "melt and quench of the film with PET-MAD, 16 runs (154 atoms): 1,973 to 4,379 s each on 4 vCPUs (AMD EPYC).", "relaxation of the sheet on the film with PET-MAD and D3, 16 runs (190 atoms): 399 to 1,083 s each on 4 vCPUs (AMD EPYC).", "r²SCAN+rVV10 relaxation of the stack in our DFT code, 16 runs (190 atoms): 108 to 1,097 s each on 16 vCPUs (AMD EPYC, Intel Xeon)."]}